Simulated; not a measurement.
{"formula": "PdSi", "space_group": "Pnma", "property": "core-level binding energy in X-ray photoemission", "of": {"line": "Si 2p3/2"}, "method": {"name": "HSE06 without the valence electrons' spin–orbit coupling, with a core electron lifted to the Fermi level on one atom in a supercell of 32 atoms, and the valence electrons relaxed (ΔSCF)", "program": "dft", "known_error": "In our tests without moments, this calculation in HSE06 missed 25 measured lines of B to Ti by 0.45 eV on average, mostly on the low side."}, "notes": ["The energies are the calculation's own, with no measured line to set their scale. In the supercell, the DFT code's search for a lower state of the electrons was off. Satellites, vibrations and surfaces are left out."], "values": {"binding_energy_from_the_fermi_level_eV": 100.0, "counted_from": "the Fermi level"}, "structure": {"cell": {"a": 5.582, "b": 3.451, "c": 6.132}, "sites": [["Pd", "4c", 0.0029, 0.25, 0.1912], ["Si", "4c", 0.1761, 0.25, 0.5723]], "relaxed_in": "r²SCAN", "starting_structure": "a measured one from the Crystallography Open Database"}, "ground_state": {"method": "r²SCAN", "program": "dft", "energy_above_hull_meV_per_atom": 2, "magnetic_order": "none"}, "notes_on_the_results": {"notes": ["The same calculation in plain r²SCAN gives 101.58 eV. Part of that difference is the core's own, and alike in all of the element's crystals."]}, "run_times": {"this_property": ["HSE06 single point (8 atoms, 256 k-points): 89 s on 16 vCPUs (AMD EPYC).", "HSE06 ΔSCF core-level binding energy from a ground state and a spin-polarised core-hole run (32 atoms, 4×4×4 k-mesh): 23 min on 32 vCPUs (AMD EPYC).", "r²SCAN single point (8 atoms, 256 k-points): 6 s on 4 vCPUs (AMD EPYC).", "r²SCAN ΔSCF core-level binding energy from a ground state and a spin-polarised core-hole run (32 atoms, 4×4×4 k-mesh): 2.1 min on 16 vCPUs (Intel Xeon).", "Together these used 13 vCPU-hours."]}}